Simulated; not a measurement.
{"formula": "C4H12I5N", "space_group": "C2/c", "property": "electric field gradients and quadrupole couplings", "method": {"name": "r²SCAN+rVV10", "program": "dft", "known_error": "In our tests on 74 crystals, 83 quadrupole couplings of various elements lay typically 10% from the measured ones, and within 25% four times in five, though small ones can be far off."}, "notes": ["The gradients are for atoms at rest. Vzz is the tensor's principal value of largest size. A coupling is the size of eQVzz/h, for the isotope's tabulated quadrupole moment Q (Stone, IAEA, INDC(NDS)-0833, 2021). A site's number counts its element's sites in the structure's order.", "Spin–orbit coupling is left out, which can move the gradients at and beside I. In our tests it moved some heavy elements' by next to nothing, and Bi's in Bi₂Se₃ by over half.", "Our tests had no ²H, and no ¹⁴N in a molecule. Where water or a CH₃, NH₃ or NH₄ group turns, a measured coupling is an average, and can be far smaller.", "The remaining notes are on the crystal's structure and ground state.", "With spin–orbit coupling a gap in r²SCAN+rVV10 is usually too narrow, so it needn't be nearer the real one than the gap without."], "caution": "The crystal's structure or ground state is in some doubt; see the notes after the results.", "values": {"sites": {"C1": {"Vzz_1e21_V_per_m2": 4.1, "asymmetry": 0.03}, "C2": {"Vzz_1e21_V_per_m2": 4.14, "asymmetry": 0.02}, "H1": {"Vzz_1e21_V_per_m2": 2.69, "asymmetry": 0.1, "isotope": "2H", "quadrupole_coupling_size_MHz": 0.186, "highest_NQR_line_MHz": 0.144}, "H2": {"Vzz_1e21_V_per_m2": 2.7, "asymmetry": 0.09, "isotope": "2H", "quadrupole_coupling_size_MHz": 0.187, "highest_NQR_line_MHz": 0.144}, "H3": {"Vzz_1e21_V_per_m2": 2.7, "asymmetry": 0.09, "isotope": "2H", "quadrupole_coupling_size_MHz": 0.187, "highest_NQR_line_MHz": 0.144}, "H4": {"Vzz_1e21_V_per_m2": 2.69, "asymmetry": 0.1, "isotope": "2H", "quadrupole_coupling_size_MHz": 0.186, "highest_NQR_line_MHz": 0.144}, "H5": {"Vzz_1e21_V_per_m2": 2.7, "asymmetry": 0.09, "isotope": "2H", "quadrupole_coupling_size_MHz": 0.187, "highest_NQR_line_MHz": 0.144}, "H6": {"Vzz_1e21_V_per_m2": 2.69, "asymmetry": 0.09, "isotope": "2H", "quadrupole_coupling_size_MHz": 0.186, "highest_NQR_line_MHz": 0.144}, "N": {"Vzz_1e21_V_per_m2": -0.051, "asymmetry": 0.42, "isotope": "14N", "quadrupole_coupling_size_MHz": 0.025, "highest_NQR_line_MHz": 0.021}, "I1": {"Vzz_1e21_V_per_m2": -44.0, "asymmetry": 0.25, "Vzz_axis": "at 52° to the line to its nearest atom, an H", "isotope": "127I", "quadrupole_coupling_size_MHz": 732, "highest_NQR_line_MHz": 217}, "I2": {"Vzz_1e21_V_per_m2": 138, "asymmetry": 0.07, "Vzz_axis": "towards a neighbouring I", "isotope": "127I", "quadrupole_coupling_size_MHz": 2289, "highest_NQR_line_MHz": 686}, "I3": {"Vzz_1e21_V_per_m2": 99.0, "asymmetry": 0.04, "Vzz_axis": "towards a neighbouring I", "isotope": "127I", "quadrupole_coupling_size_MHz": 1646, "highest_NQR_line_MHz": 494}}}, "structure": {"cell": {"a": 13.267, "b": 13.343, "c": 8.574, "beta": 106.82}, "sites": [["C", "8f", 0, 0.1106, 0.1082], ["C", "8f", 0.0959, 0.2402, 0.2919], ["H", "8f", 0.07, 0.0636, 0.42], ["H", "8f", -0.0009, 0.1585, 0.0052], ["H", "8f", 0.0942, 0.2858, 0.186], ["H", "8f", 0.071, 0.0648, 0.1419], ["H", "8f", 0.0948, 0.2878, 0.3946], ["H", "8f", 0.1652, 0.1921, 0.3225], ["N", "4e", 0, 0.1754, 0.25], ["I", "4e", 0, 0.6765, 0.25], ["I", "8f", 0.1606, 0.4775, 0.692], ["I", "8f", 0.191, 0.1259, 0.8297]], "relaxed_in": "r²SCAN+rVV10", "starting_structure": "a measured one from the Crystallography Open Database"}, "ground_state": {"method": "r²SCAN+rVV10", "program": "dft", "energy_above_hull_meV_per_atom": 72, "magnetic_order": "none"}, "notes_on_the_results": {"notes": ["By Löwdin's projections, I1's p orbital along the axis of Vzz holds 1.95 electrons, and the two across it 1.63 each on average; I2's p orbital along the axis of Vzz holds 1.10 electrons, and the two across it 1.98 each on average; I3's p orbital along the axis of Vzz holds 1.29 electrons, and the two across it 1.97 each on average. These counts move charge from anions to cations, so they compare only between sites with like neighbours, and to about 0.03 electron. In our tests such counts followed large changes of a gradient, but not always those of about 10%.", "The remaining notes are on the crystal's structure and ground state.", "The crystal's relaxation moved far from the starting structure.", "In our tests on crystals of molecules, so narrow a gap in r²SCAN+rVV10 was typically 25 to 40% narrower than HSE06's, which may itself be too narrow."]}, "run_times": {"this_property": ["r²SCAN+rVV10 single point with electric field gradients (44 atoms, 60 k-points): 21 s on 16 vCPUs (Intel Xeon).", "r²SCAN+rVV10 single point (44 atoms, 60 k-points): 28 s on 16 vCPUs (Intel Xeon).", "Together these used 13 vCPU-minutes."]}}